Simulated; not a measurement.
{"formula": "Mg2CrGa3", "space_group": "Cmcm", "property": "relaxed structure and formation energy", "method": {"name": "r²SCAN", "program": "dft", "known_error": "On magnetic metals in our tests, it missed measured formation enthalpies by 0.08 eV per atom and volumes by 2% on average. Its competing phases and elements may have used any of our builds. Put on one zero, their energies agreed within 0.13 meV per atom in nine of ten, but about one magnetic run in fifty ended in another state."}, "notes": ["A learned potential took the relaxation's first steps, and DFT finished it. No distortion of lower symmetry was looked for, except any that an order of spins or orbitals brings, so the crystal may be unstable against one.", "The hull is built from a list of measured and predicted phases of these elements, in the same method. Most of those were relaxed by a learned potential and then loosely by DFT, which in a few left the potential's cell as it was.", "In our tests the cohesive energies of 22 transition metals missed by 0.4 eV per atom on average, and a compound carries its elements' errors in proportion.", "The states at the Fermi level are averaged over about 0.1 eV.", "A label such as Ga1 counts that element's sites, in the structure's order.", "Our list of phases has no other structure of this formula, so none was compared.", "r²SCAN puts the magnetic metals Cr, Fe and Co too low in energy beside many of their compounds, so one that has been made can seem unstable, most of all where that element is among its competing phases. In our tests, the formation energies of CoSb, Co₂P, Zr₂Co, HfCo₂, FeGe, FeSi and Cr₃Si lay about 0.1 to 0.2 eV per atom above measured ones, but those of Pt's alloys with Cr or Fe (CrPt₃, FePt, FePt₃ and Fe₃Pt) lay about as far below.", "r²SCAN can give a metal moments that are too large, or that the real one lacks, and can choose the wrong order."], "values": {"formation_energy_eV_per_atom": -0.186, "energy_above_hull_meV_per_atom": 0, "cohesive_energy_eV_per_atom": 2.76, "band_gap_eV": 0.0, "states_at_fermi_level_per_eV_per_atom": 0.26, "unenhanced_sommerfeld_coefficient_mJ_per_K2_per_mol_of_atoms": 0.6, "density_g_per_cm3": 4.98, "volume_Å3_per_atom": 17.2, "magnetic_order": "antiferromagnetic", "kind_of_order_is_decided_in_this_method": true, "net_moment_μB_per_formula_unit": 0.0, "dimensions_of_bonding": 3, "is_polar": false, "nearest_neighbours_Å": {"Cr–Ga": 2.56, "Mg–Ga": 2.91}, "neighbours": {"Mg": "9 Ga at 2.91 to 3.19 Å, 3 Cr (1 at 3.08 and 2 at 3.16 Å) and 4 Mg (1 at 3.14, 2 at 3.26 and 1 at 3.27 Å)", "Cr": "6 Ga (2 at 2.56, 2 at 2.57 and 2 at 2.61 Å) and 6 Mg (2 at 3.08 and 4 at 3.16 Å) [icosahedron]", "Ga1": "2 Cr at 2.57 Å, 4 Ga at 2.70 Å and 6 Mg (2 at 2.91 and 4 at 3.19 Å) [icosahedron]", "Ga2": "2 Cr at 2.56 and 2.61 Å, 4 Ga (1 at 2.58, 2 at 2.70 and 1 at 2.90 Å) and 6 Mg (2 at 2.99, 2 at 3.06 and 2 at 3.12 Å) [icosahedron]"}, "lowest_mixture_of_other_formulas": [{"formula": "MgGa", "space_group": "Cmcm", "share_of_atoms": 0.667, "formation_energy_eV_per_atom": -0.173, "structure_is_by_analogy": true}, {"formula": "CrGa", "space_group": "P4/mmm", "share_of_atoms": 0.333, "formation_energy_eV_per_atom": -0.126, "structure_is_by_analogy": true}], "energy_above_that_mixture_meV_per_atom": -28}, "structure": {"cell": {"a": 5.483, "b": 8.761, "c": 8.594}, "sites": [["Mg", "8f", 0, 0.3253, 0.0674], ["Cr", "4c", 0, 0.8391, 0.25], ["Ga", "4a", 0, 0, 0], ["Ga", "8g", 0.2357, 0.5863, 0.25]], "relaxed_in": "r²SCAN", "before_relaxation": {"source": "a calculated one, made by putting other elements into a structure from the Materials Project or the Crystallography Open Database and relaxing it with the learned potential PET-OMat", "space_group": "Cmcm", "cell": {"a": 5.461, "b": 8.666, "c": 8.603}, "sites": [["Mg", "8f", 0, 0.3239, 0.0679], ["Cr", "4c", 0, 0.8447, 0.25], ["Ga", "4a", 0, 0, 0], ["Ga", "8g", 0.2351, 0.5926, 0.25]]}}, "notes_on_the_results": {"notes": ["The formation energy is relative to hcp Mg, antiferromagnetic bcc Cr and α-Ga.", "The relaxed crystal is itself among the listed phases, one built by analogy with a form of Mg₂MnGa₃.", "Its electrons could fill whole bands, but these overlap the next by at least 0.95 eV."]}, "run_times": {"relaxation_and_ground_state": ["The learned potential PET-OMat, first guess at the structure, which DFT may not use (12 atoms): 9 s on 4 vCPUs (AMD EPYC).", "r²SCAN single point, 2 runs (12 atoms): 14 s (48 k-points, spin-polarised) and 15 s (256 k-points, light settings) on 4 vCPUs (AMD EPYC).", "r²SCAN single point, 11 runs (spin-polarised): from 9 s (12 atoms, 256 k-points, light settings) to 31 s (24 atoms, 224 k-points) on 16 vCPUs (AMD EPYC), summing to 3.4 min.", "r²SCAN relaxation, 5 runs (spin-polarised): from 19 s (12 atoms, 180 k-points, 5 steps) to 50 s (24 atoms, 224 k-points, 5 steps) on 16 vCPUs (AMD EPYC), summing to 2.9 min.", "r²SCAN single point with band energies (24 atoms, 224 k-points, bands at 120 k-points, spin-polarised): 55 s on 16 vCPUs (AMD EPYC).", "Together these used 2.0 vCPU-hours."]}}